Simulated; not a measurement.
{"reaction": "GeEt4 + HF → GeEt3F + C2H6", "what": "Exchange of Et in tetraethylgermane with HF, in the gas", "ligands": {"Et": "ethyl"}, "about": "Each species is calculated as one uncharged molecule in vacuum, in its lowest form found, whatever its form in a real solid, liquid or vapour. Molecules are chosen to fill series, and some have never been made.", "series": ["Exchange of Et in MEt4 with HF, in the gas", "Exchange of X in GeX4 with HF, in the gas", "Exchange of Et in GeEt4 with a co-reactant, in the gas"], "method": {"program": "The DFT code, in Gaussian basis sets, with all electrons and scalar relativity (X2C).", "structures": "Shapes, conformers and spins were searched with the learned potential OrbMol-v2. The lowest few of each spin were then relaxed in PBE0-D3(BJ), which also gave the harmonic vibrations. That used x2c-TZVPPall on C and H, and the energies' basis on other atoms.", "energies": "Single points on those structures, each with a search for lower electronic states, in x2c-TZVPPall (quadruple zeta from K on) with added diffuse functions, and with no counterpoise correction. Open shells are unrestricted, and so is a singlet where that lowers it. Each species has the spin that is lowest in ωB97M-V, which is the main method. ωB97M(2) is a double hybrid.", "CCSD(T)": "On restricted Hartree–Fock orbitals, in x2c-TZVPPall, plus MP2's change on going to x2c-QZVPPall with added diffuse functions. Hf to Hg instead have cc-pwCVTZ-PP and cc-pwCVQZ-PP, with core potentials. The valence is correlated, with any shells just under it, and the rest is frozen. It isn't extrapolated to a complete basis.", "thermal_terms": "An ideal gas at 1 bar, of rigid rotors with PBE0-D3(BJ)'s unscaled harmonic vibrations. The entropy of modes under about 100 cm⁻¹ is damped by Grimme's formula. Only one conformer counts, so entropies and free energies of floppy molecules are rough. All the methods share these terms, and the spin–orbit shift.", "charges_and_bond_orders": "Intrinsic charges and spin populations come from the DFT code's own form of intrinsic atomic orbitals, and bond orders are Wiberg–Mayer indices in similar orbitals.", "spin_orbit_coupling": "Only degenerate radicals' first-order lowering is counted, from their PBE0 orbitals, or for a free atom from the DFT code's built-in PBE atom."}, "check_against_measurements": "On 30 measured exchange enthalpies (nearly all the mean, per ligand, of replacing all of a centre's halides, methyls or hydrides with HF or water), ωB97M-V is off by a mean of 5 kJ/mol (11%), and passes the marks that were set beforehand. Its changes between like molecules are 19% off, and 58 of the 58 clear ones have the right sign. The other methods' mean errors are PBE0-D3(BJ) 15% on 32, r²SCAN-D4 10% on 32, ωB97M(2) 9.7%, CCSD(T) 7.6%. Cases that the two ωB97M functionals were probably fitted to don't count for those.", "check_of_the_search": "Of 139 random reactions that were searched again, with 2.5 times the effort and other random starts, 0 of 263 species and 2 of 32 saddles came out over 4 kJ/mol lower. The largest fall in a barrier was 41 kJ/mol (13%). The reaction enthalpies moved by a mean of 0.1 kJ/mol (0.04%). That leaves out 1 whose repeat hadn't ended.", "products_less_reactants": {"enthalpy_at_298_K_kJ_per_mol": {"ωB97M-V": -96.7, "PBE0-D3(BJ)": -91.0, "r²SCAN-D4": -104.7, "ωB97M(2)": -96.3, "CCSD(T)": -88.1}, "agreement": "The 5 values agree on its sign. They span 17 kJ/mol, or 17% of ωB97M-V's.", "its_parts_kJ_per_mol": {"ωB97M-V electronic energy": -99.8, "spin–orbit shift": 0.0, "PBE0-D3(BJ) zero-point energy": 6.2, "heating to 298 K": -3.1}, "PBE0-D3(BJ)_entropy_at_298_K_J_per_mol_K": 24, "ωB97M-V_Gibbs_energy_at_1_bar_kJ_per_mol": {"298 K": -104, "500 K": -109, "700 K": -114}, "D3(BJ)_dispersion's_part_of_PBE0's_value_kJ_per_mol": 12.3}, "barrier": {"path": "One step, in the reactant's spin, in which one molecule of the co-reactant binds to the centre, and passes a hydrogen to the leaving ligand's donor atom. No other mechanism was searched, and one may be faster. Any complex of the two reactants isn't calculated here. Where a Lewis acid meets a base such as NH3 or H2O, the barrier from their complex can be higher by 100 kJ/mol or more.", "search": "It's the lowest found in 40 tries with the learned potential OrbMol-v2, refined in PBE0-D3(BJ). Only the potential's own saddle, which lies close by, was followed downhill to both sides.", "check_against_measurements": "This kind of step is unchecked, as the check had no such case. A check on 9 measured activation energies (of β-hydride elimination from alkyls of B, Al and Ga, and of the decay of SiH4, Si2H6 and GeH4) missed its marks, as only 5 gave a saddle in PBE0. With ωB97M-V added for such saddles, 9 of the same cases give one, and ωB97M-V is off by a mean of 10 kJ/mol (6.3%), and most on Si2H6, whose saddle lies under its products. Its changes between like molecules are 83% off, and too few are clear for a verdict.", "from_the_separate_reactants_to_the_saddle_without_tunnelling": {"enthalpy_at_298_K_kJ_per_mol": {"ωB97M-V": 140.3, "PBE0-D3(BJ)": 136.3, "r²SCAN-D4": 121.0, "ωB97M(2)": 148.0, "CCSD(T)": 157.6}, "agreement": "The 5 values agree on its sign. They span 37 kJ/mol, or 26% of ωB97M-V's.", "its_parts_kJ_per_mol": {"ωB97M-V electronic energy": 146.4, "spin–orbit shift": 0.0, "PBE0-D3(BJ) zero-point energy": -0.6, "heating to 298 K": -5.5}, "PBE0-D3(BJ)_entropy_at_298_K_J_per_mol_K": -136, "ωB97M-V_Gibbs_energy_at_1_bar_kJ_per_mol": {"298 K": 181, "500 K": 208, "700 K": 235}, "D3(BJ)_dispersion's_part_of_PBE0's_value_kJ_per_mol": -6.3}, "saddle_in_PBE0-D3(BJ)": {"imaginary_wavenumber_cm⁻¹": 781, "breaking": [{"bond": "F–H", "length_Å": 1.293, "order": 0.24}, {"bond": "Ge–C", "length_Å": 2.37, "order": 0.34}], "forming": [{"bond": "C–H", "length_Å": 1.266, "order": 0.51}, {"bond": "Ge–F", "length_Å": 2.251, "order": 0.18}], "moving_hydrogen's_intrinsic_charge_e": 0.31, "centre's_intrinsic_charge_e": 1.13, "atoms_Å": "Ge 0.000 0.000 0.000; C -0.727 1.014 2.635; C 0.448 0.874 1.683; H -1.150 0.036 2.860; H -0.417 1.483 3.572; H -1.519 1.634 2.208; H 1.252 0.293 2.139; H 0.872 1.849 1.422; C -2.200 1.097 -1.589; C -1.841 -0.029 -0.632; H -3.252 1.042 -1.877; H -2.040 2.081 -1.143; H -1.610 1.056 -2.507; H -2.457 -0.020 0.267; H -1.998 -1.007 -1.092; C 0.465 -2.596 -1.756; C 1.065 -2.066 -0.468; H 1.179 -3.212 -2.307; H -0.412 -3.211 -1.548; H 0.148 -1.794 -2.427; H 1.962 -1.471 -0.627; H 1.398 -2.895 0.170; C 2.581 1.101 -1.010; C 1.134 0.836 -1.393; H 3.135 0.178 -0.820; H 2.655 1.710 -0.107; H 3.113 1.631 -1.803; H 0.625 1.786 -1.593; H 1.071 0.261 -2.319; F -0.726 -1.674 1.318; H 0.197 -1.856 0.430"}}, "rates": {"method": "Transition-state theory for this one path, with no tunnelling or recrossing, for a free precursor molecule in 100 Pa of the co-reactant. It's capped where the step or its reverse would outrun the collisions of hard spheres 5 Å across. Where the two bind by over about 90 kJ/mol, most of the precursor can be held as their complex, and reacts more slowly than this. It's the forward rate alone, in the high-pressure limit, so a small molecule at a reactor's pressure can be far slower, and a surface far faster. The rates aren't checked against measurements, and an error of 10 kJ/mol changes one 8-fold at 300 °C. The methods share their entropies, whose error can be tenfold too, and isn't in the spread.", "200 °C": {"log10_of_the_rate_per_s": {"ωB97M-V": -12.6, "PBE0-D3(BJ)": -12.1, "r²SCAN-D4": -10.4, "ωB97M(2)": -13.4, "CCSD(T)": -14.5}, "spread_across_methods_in_powers_of_ten": 4.0, "in_ωB97M-V": {"set_by": "the saddle", "ΔH_kJ_per_mol": 140, "log10_of_the_prefactor_of_exp(−ΔH/RT)_per_s": 2.8}}, "300 °C": {"log10_of_the_rate_per_s": {"ωB97M-V": -9.8, "PBE0-D3(BJ)": -9.4, "r²SCAN-D4": -8.0, "ωB97M(2)": -10.5, "CCSD(T)": -11.4}, "spread_across_methods_in_powers_of_ten": 3.3, "in_ωB97M-V": {"set_by": "the saddle", "ΔH_kJ_per_mol": 140, "log10_of_the_prefactor_of_exp(−ΔH/RT)_per_s": 2.9}}, "400 °C": {"log10_of_the_rate_per_s": {"ωB97M-V": -7.8, "PBE0-D3(BJ)": -7.5, "r²SCAN-D4": -6.3, "ωB97M(2)": -8.4, "CCSD(T)": -9.1}, "spread_across_methods_in_powers_of_ten": 2.8, "in_ωB97M-V": {"set_by": "the saddle", "ΔH_kJ_per_mol": 140, "log10_of_the_prefactor_of_exp(−ΔH/RT)_per_s": 3.0}}}, "species": [{"species": "GeEt4", "name": "tetraethylgermane", "formula": "C8H20Ge", "spin": "singlet", "starts_relaxed": {"by the learned potential": 36, "by DFT, until clearly higher": 3}, "in_PBE0-D3(BJ)": {"bonds_to_the_centre": [{"ligand": "Et", "count": 4, "distances_Å": {"Ge–C": 1.962}, "bond_order": 0.89, "relaxed_force_constant_N_per_m": 245, "ligand's_intrinsic_charge_e": -0.24}], "angles_degrees": {"C–Ge–C": [109, 110]}, "centre's_charge_e": {"intrinsic": 0.96, "Bader": 1.56}, "dipole_moment_D": 0.0, "highest_filled_level_eV": -7.4, "orbital_gap_eV": 7.16, "zero_point_energy_kJ_per_mol": 687.2, "entropy_at_298_K_J_per_mol_K": 489, "strongest_harmonic_infrared_bands_[cm⁻¹,km/mol]": [[703, 79], [1043, 58], [3035, 162], [3100, 143], [3113, 150]], "atoms_Å": "Ge 0.000 0.000 0.000; C 0.720 1.466 2.426; C 1.094 0.235 1.613; H -0.319 1.422 2.764; H 0.830 2.382 1.840; H 1.346 1.573 3.316; H 0.997 -0.670 2.218; H 2.141 0.281 1.302; C -2.199 -1.239 1.477; C -1.894 -0.111 0.501; H -1.641 -1.123 2.410; H -3.260 -1.278 1.737; H -1.931 -2.213 1.061; H -2.478 -0.228 -0.416; H -2.185 0.854 0.925; C 1.685 1.682 -1.697; C 0.254 1.528 -1.205; H 2.016 0.797 -2.248; H 1.798 2.540 -2.365; H 2.382 1.823 -0.867; H -0.071 2.429 -0.677; H -0.433 1.407 -2.047; C -0.207 -1.910 -2.205; C 0.546 -1.652 -0.908; H -1.284 -1.992 -2.034; H -0.057 -1.101 -2.923; H 0.115 -2.836 -2.687; H 0.406 -2.481 -0.209; H 1.622 -1.591 -1.094"}}, {"species": "HF", "name": "hydrogen fluoride", "formula": "HF", "smiles": "F", "spin": "singlet"}, {"species": "GeEt3F", "name": "triethylfluorogermane", "formula": "C6H15FGe", "spin": "singlet", "starts_relaxed": {"by the learned potential": 32, "by DFT, until clearly higher": 3}, "in_PBE0-D3(BJ)": {"bonds_to_the_centre": [{"ligand": "Et", "count": 3, "distances_Å": {"Ge–C": 1.947}, "bond_order": 0.88, "relaxed_force_constant_N_per_m": 256, "ligand's_intrinsic_charge_e": -0.23}, {"ligand": "F", "count": 1, "distances_Å": {"Ge–F": 1.761}, "bond_order": 0.63, "relaxed_force_constant_N_per_m": 371, "ligand's_intrinsic_charge_e": -0.57}], "angles_degrees": {"C–Ge–C": [113, 114], "C–Ge–F": [105]}, "centre's_charge_e": {"intrinsic": 1.26, "Bader": 1.81}, "dipole_moment_D": 2.62, "highest_filled_level_eV": -7.75, "orbital_gap_eV": 7.45, "zero_point_energy_kJ_per_mol": 522.1, "entropy_at_298_K_J_per_mol_K": 460, "strongest_harmonic_infrared_bands_[cm⁻¹,km/mol]": [[612, 47], [648, 82], [3041, 97], [3109, 92], [3124, 69]], "atoms_Å": "Ge 0.000 0.000 0.000; C 2.844 0.299 0.498; C 1.558 1.105 0.379; H 2.793 -0.416 1.323; H 3.041 -0.268 -0.414; H 3.707 0.944 0.680; H 1.632 1.843 -0.423; H 1.358 1.663 1.298; C -2.867 0.107 -0.440; C -1.664 0.997 -0.159; H -2.725 -0.471 -1.355; H -3.038 -0.604 0.372; H -3.781 0.693 -0.558; H -1.805 1.567 0.765; H -1.523 1.729 -0.957; C -0.391 -1.161 2.617; C -0.143 -1.552 1.166; H -0.471 -2.039 3.263; H -1.318 -0.592 2.729; H 0.418 -0.542 3.012; H 0.779 -2.128 1.065; H -0.949 -2.182 0.784; F 0.291 -0.665 -1.605"}}, {"species": "C2H6", "name": "ethane", "formula": "C2H6", "smiles": "CC", "spin": "singlet"}], "run_times": ["search over shapes, conformers and spins, with the learned potential OrbMol-v2, 4 runs (2 to 29 atoms): 10 to 285 s each on 4 vCPUs (AMD EPYC, Intel Xeon).", "PBE0-D3(BJ) relaxations and vibrations, in the DFT code (29 atoms): 250 s on 16 vCPUs (AMD EPYC).", "single points in four functionals, with PBE0's charges and bond orders, in the DFT code, 2 runs (29 to 31 atoms): 105 to 171 s each on 16 vCPUs (AMD EPYC).", "PBE0-D3(BJ) relaxations and vibrations, in the DFT code, 2 runs (2 to 8 atoms): 4 to 12 s each on 4 vCPUs (AMD EPYC).", "single points in four functionals, with PBE0's charges and bond orders, in the DFT code, 2 runs (2 to 8 atoms): 9 to 19 s each on 4 vCPUs (AMD EPYC).", "PBE0-D3(BJ) relaxations and vibrations, in the DFT code (23 atoms): 319 s on 8 vCPUs (AMD EPYC).", "single points in four functionals, with PBE0's charges and bond orders, in the DFT code (23 atoms): 144 s on 8 vCPUs (AMD EPYC).", "CCSD(T) in a triple-zeta basis, and MP2 in a quadruple-zeta one, in the DFT code, 2 runs (29 to 31 atoms): 32 to 53 s each on one H100.", "CCSD(T) in a triple-zeta basis, and MP2 in a quadruple-zeta one, in the DFT code, 2 runs (2 to 8 atoms): 3 to 8 s each on 4 vCPUs (AMD EPYC).", "CCSD(T) in a triple-zeta basis, and MP2 in a quadruple-zeta one, in the DFT code (23 atoms): 489 s on 32 vCPUs (AMD EPYC).", "search for the saddle point, with the learned potential OrbMol-v2 (31 atoms): 1,090 s on 4 vCPUs (AMD EPYC).", "PBE0-D3(BJ) saddle search and vibrations, in the DFT code (31 atoms): 134 s on 16 vCPUs (AMD EPYC)."]}